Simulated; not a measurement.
{"formula": "Ni2MnTi3(PO4)6", "space_group": "R3", "property": "band gap", "method": {"name": "HSE06, without phonons or spin–orbit coupling", "program": "dft", "known_error": "In our tests on 44 magnetic insulators of 3d metals, HSE06 missed the measured gap, mostly an edge of absorption, by 0.7 eV on average, and was usually too wide."}, "notes": ["Whether the gap is direct is judged in the zone of the magnetic cell, which is twice as large as the crystal's primitive cell and folds its bands.", "The remaining notes are on the crystal's structure and ground state.", "r²SCAN+U can choose the wrong magnetic order, or give one to a crystal that really has none."], "values": {"band_gap_eV": 2.14, "gap_type": "indirect, but nearly direct", "least_direct_gap_eV": 2.16, "sizes_of_the_largest_moments_within_atomic_spheres_μB": {"Mn": 4.14, "Ni": 1.78}}, "structure": {"cell": {"a": 8.594, "c": 20.383}, "sites": [["Ni", "3a", 0, 0, 0.0004], ["Ni", "3a", 0, 0, 0.4994], ["Mn", "3a", 0, 0, 0.1422], ["Ti", "3a", 0, 0, 0.3519], ["Ti", "3a", 0, 0, 0.6438], ["Ti", "3a", 0, 0, 0.8553], ["P", "9b", 0.0334, 0.365, 0.9129], ["P", "9b", 0.0413, 0.672, 0.4145], ["O", "9b", 0.0047, 0.1909, 0.306], ["O", "9b", 0.0011, 0.8092, 0.8098], ["O", "9b", 0.0171, 0.1787, 0.9246], ["O", "9b", 0.0173, 0.8381, 0.4234], ["O", "9b", 0.1193, 0.4499, 0.8498], ["O", "9b", 0.1622, 0.6932, 0.7336], ["O", "9b", 0.1679, 0.7038, 0.3566], ["O", "9b", 0.1618, 0.4946, 0.244]], "relaxed_in": "r²SCAN+U (U = 2.4 eV on Ni, 1.7 eV on Mn and 1.4 eV on Ti)", "starting_structure": "a calculated one from the Materials Project"}, "ground_state": {"method": "r²SCAN+U", "program": "dft", "energy_above_hull_meV_per_atom": 36, "band_gap_eV": 1.17, "magnetic_order": "antiferromagnetic"}, "run_times": {"this_property": ["HSE06 single point with band energies (72 atoms, 4 k-points, bands at 2 k-points, spin-polarised): 80 s on 32 vCPUs (AMD EPYC)."]}}